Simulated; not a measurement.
{"formula": "PdSe", "space_group": "P4_2/mbc", "property": "an insulator's quasiparticle gap, as photoemission measures it", "method": {"name": "G₀W₀, starting from the crystal as relaxed in r²SCAN", "program": "dft", "settings": {"start": "HSE06"}, "as_run": ["G₀W₀ from HSE06, by the DFT code, on the structure that r²SCAN relaxed in the DFT code, with the screening's full dependence on frequency and without spin–orbit coupling or phonons."], "by_quantity": ["band gap, least direct gap: G₀W₀ from HSE06"], "in_general": "One step of many-body perturbation theory corrects a starting functional's band edges for screened exchange and correlation. Excitons, phonons and spin–orbit coupling, which usually lower absorption edges, are left out. Started from r²SCAN it averaged 0.1 eV above 24 simple solids' measured gaps, and started from HSE06 0.3, scattering by 0.2. Those tests extrapolated the basis, where this calculation takes the DFT code's correction for it, and their errors needn't hold where compact d or f levels form a band edge. The DFT code calculates the quasiparticle levels. Our own scripts extrapolate them in k-points, apply the DFT code's correction for the incomplete basis, interpolate the corrections onto the crystal's denser bands, and for heavy atoms may estimate spin–orbit coupling from its effect in r²SCAN."}, "notes": ["G₀W₀ from HSE06, by the DFT code, on the structure that r²SCAN relaxed in the DFT code, with the screening's full dependence on frequency and without spin–orbit coupling or phonons."], "caution": "Some of these results are doubtful; see the notes after them.", "structure": {"cell": {"a": 11.688, "c": 7.057}, "sites": [["Pd", "8g", 0.1128, 0.6128, 0.25], ["Pd", "8h", 0.0448, 0.1303, 0], ["Pd", "8h", 0.2314, 0.3578, 0], ["Se", "8g", 0.4036, 0.9036, 0.25], ["Se", "16i", 0.1103, 0.823, 0.2245]], "relaxed_in": "r²SCAN", "starting_structure": "a measured one from the Crystallography Open Database"}, "values": {"band_gap_by_G₀W₀_from_HSE06_in_eV": 0.92, "least_direct_gap_by_G₀W₀_from_HSE06_in_eV": 1.04, "excess_of_the_least_direct_gap_over_the_band_gap_by_G₀W₀_from_HSE06_in_eV": 0.11}, "notes_on_the_results": {"notes": ["Band gap by G₀W₀: 0.92 eV, indirect, from Γ to a point near k = (0.47, 0, 0.5). The least direct gap is 1.04 eV, at a point near k = (0.42, 0, 0.5). Here k is in the reciprocal axes of the conventional cell.", "In HSE06, G₀W₀'s two edge states lie 0.94 eV apart. With bare exact exchange in place of HSE06's exchange and correlation they would lie 5.9 eV apart, so screening takes back 5.0 eV. The quasiparticles' weights Z are 0.76 at the top and 0.76 at the bottom.", "Convergence: 8 k-points, with the screening and the empty bands cut off at 100 eV, give an unconverged 0.98 eV between the final edge states. Extrapolating the mesh, from 2 and 8 points, changes that by 0.00 eV. The DFT code's own correction for the incomplete basis, taken from two further runs on that finer mesh, one without it and one with it and with the program's own choice of bands and screening cutoff, changes those states' separation by −0.05 eV. An edge lies between the mesh's points, where the correction is interpolated. The numerical error is about ±0.25 eV, mostly from the basis. That error's share from the basis isn't measured for this crystal, but is taken as 40% of the correction, and at least 0.25 eV.", "The compact d levels of Pd converge very slowly with the basis in GW, so where they form a band edge, the gap rests on the DFT code's correction for that basis, and may be off by a few tenths of an eV. But its accuracy isn't established for Pd, where the error may be larger. Spin–orbit coupling narrows r²SCAN's gap by 0.03 eV."], "on_the_method": {"caveats": ["The compact d levels of Pd converge very slowly with the basis in GW, so where they form a band edge, the gap rests on the DFT code's correction for that basis, and may be off by a few tenths of an eV. But its accuracy isn't established for Pd, where the error may be larger.", "An edge lies between the mesh's points, where the correction is interpolated. The numerical error is about ±0.25 eV, mostly from the basis. That error's share from the basis isn't measured for this crystal, but is taken as 40% of the correction, and at least 0.25 eV."], "uncertainty_of_the_calculation": {"band gap": "0.25 eV"}}}, "run_times": {"this_calculation": ["G₀W₀@HSE06 quasiparticle energies with their ground state (48 atoms, 2 k-points, 2,597 bands, 100 eV screening cutoff): 6.9 min on 16 vCPUs (Intel Xeon).", "G₀W₀@HSE06 quasiparticle energies with their ground state (48 atoms, 8 k-points, 2,597 bands, 100 eV screening cutoff): 4.1 min on 60 vCPUs (AMD EPYC).", "G₀W₀@HSE06 quasiparticle energies without the basis correction, with their ground state (48 atoms, 8 k-points, 2,597 bands, 100 eV screening cutoff): 3.1 min on 60 vCPUs (Intel Xeon).", "G₀W₀@HSE06 quasiparticle energies with the basis correction, with their ground state (48 atoms, 8 k-points, 1,717 bands, 100 eV screening cutoff): 25 min on 60 vCPUs (Intel Xeon).", "r²SCAN+SOC single point with band energies (48 atoms, 16 k-points, with a search for the band edges over many further k-points): 7 s on one H100 GPU.", "r²SCAN single point with band energies (48 atoms, 24 k-points, bands at 3 k-points): 73 s on 4 vCPUs (Intel Xeon 6975P-C).", "Together these used 34 vCPU-hours and 7 s of an H100."]}}